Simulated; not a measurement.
{"formula": "Ca2BiO4", "space_group": "Fd-3m", "property": "surface energy and band edges", "of": {"face": "(1 1 1)", "termination": "half a plane of Ca, with Bi at 0.69 Å beneath it as cut"}, "method": {"name": "r²SCAN on a slab, with HSE06 for the band edges that are marked so", "program": "dft", "known_error": "Magnets with a gap are untested, and on ten faces of other crystals ionisation energies were on average 0.8 eV too low in r²SCAN and 0.4 eV off in HSE06, and up to 1.7 and 1.1 too low."}, "notes": ["The slab was started in the crystal's magnetic order, and no other was tried at the face.", "The band edges are the crystal's own, and leave out the face's states in the gap.", "The cut leaves half of one plane on each side, and a face that ends in a whole plane can have very different values.", "The cut breaks 7.6 Ca–O (2.35 Å) and 5.1 Bi–O (2.14 Å) bonds per nm², for the two new faces together.", "The slab's atoms weren't shaken in DFT, so any distortion that orders the orbitals at the face may have been missed. In our tests with a U on six faces whose ions have a choice of orbitals, shaking lowered two surface energies, by 12 and 23%.", "The slab is bare and stoichiometric. A learned potential (PET-OMat) chose its cut and starting positions, from which r²SCAN relaxed it, with its middle held. A reconstruction may have been missed.", "The remaining notes are on the crystal's structure and ground state.", "r²SCAN can choose the wrong magnetic order, or give one to a crystal that really has none."], "caution": "Some of these results are doubtful; see the notes after them.", "structure": {"origin_choice": 2, "cell": {"a": 9.554}, "sites": [["Ca", "16c", 0, 0, 0], ["Bi", "8b", 0.375, 0.375, 0.375], ["O", "32e", 0.2454, 0.2454, 0.2454]], "relaxed_in": "r²SCAN", "starting_structure": "a calculated one from the Open Quantum Materials Database", "slab": {"atoms": 84, "thickness_A": 16.5, "surface_cell": {"a": 6.76, "b": 11.7, "gamma": 90.0}}}, "values": {"surface_energy_J_per_m2": 0.85, "ionisation_energy_eV": 3.47, "electron_affinity_eV": 3.17, "ionisation_energy_hse06_eV": 4.0, "electron_affinity_hse06_eV": 2.97, "gap_at_face_eV": 0.11, "filled_surface_states_above_valence_top_eV": 0.19, "tensile_surface_stress_averaged_over_directions_N_per_m": -0.4, "outer_atoms_move_out_from_slab_middle_A": {"Ca": -0.11}}, "ground_state": {"method": "r²SCAN", "program": "dft", "energy_above_hull_meV_per_atom": 77, "magnetic_order": "antiferromagnetic"}, "notes_on_the_results": {"notes": ["Those differ slightly, which adds to the error of any difference between the runs, and can by itself fail a check.", "The surface energy isn't converged with thickness, or else the two slabs' spins or orbitals are in different states: a thinner slab gives 0.71 J/m².", "The surface stress isn't converged with thickness: a thinner slab gives 0.0 N/m.", "The values leave out spin–orbit coupling, which takes the crystal's gap from 0.30 to 0.30 eV, and can move both band edges.", "Another cut of this face gives 0.88 J/m², as the mean of its two sides.", "The remaining notes are on the crystal's structure and ground state.", "Another structure of this formula, one from Alexandria in space group Pbam, lies 35 meV per atom below the crystal.", "In r²SCAN, a gap as narrow as this crystal's is often half the real one, or less.", "By the formula's charges, its Bi has a partly filled s shell, so in the real crystal those ions may split into two valences, and have no moments. In our tests the lowest forms of BaBiO₃, SrBiO₃ and BiO₂ had two Bi sites and no moments."]}, "run_times": {"this_property": ["The learned potential PET-OMat, first guess at the structure, which DFT may not use (28 atoms): 9 s on 4 vCPUs (AMD EPYC).", "The learned potential PET-OMat, screening and relaxations of candidate slabs, 4 runs: from 1.9 min (at most 96 atoms, 1 face) to 6.7 min (at most 200 atoms, 3 faces) on 16 vCPUs (AMD EPYC), summing to 16 min.", "r²SCAN relaxation in a fixed cell, 2 runs (spin-polarised, cell with vacuum): 33 min (56 atoms, 8 k-points, 8 steps) and 1.9 h (112 atoms, 4 k-points, 14 steps) on 16 vCPUs (Intel Xeon).", "r²SCAN single point, 17 runs: from 13 s (28 atoms, 105 k-points, spin-polarised) to 18 min (84 atoms, 40 k-points, spin-polarised, cell with vacuum) on 16 vCPUs, summing to 49 min.", "r²SCAN single point (28 atoms, 105 k-points): 65 s on 4 vCPUs (Intel Xeon).", "r²SCAN relaxation in a fixed cell, 7 runs (spin-polarised, cell with vacuum): from 74 s (56 atoms, 8 k-points, 6 steps) to 18 min (168 atoms, 4 k-points, 9 steps) on 16 vCPUs, summing to 39 min.", "r²SCAN single point with band energies, 5 runs (spin-polarised): from 11 s (28 atoms, 75 k-points, bands at 1 k-point) to 8.5 min (84 atoms, 15 k-points, bands at 17 k-points, cell with vacuum) on 16 vCPUs, summing to 31 min.", "r²SCAN single point with band energies (28 atoms, 3×3×3 k-mesh, bands at 1 k-point, spin-polarised): 36 s on 4 vCPUs (Intel Xeon).", "HSE06 single point with band energies (28 atoms, 3×3×3 k-mesh, bands at 4 k-points, spin-polarised): 2.1 min on 16 vCPUs (Intel Xeon).", "HSE06 single point, 4 runs (cell with vacuum): from 94 s (56 atoms, 6 k-points) to 35 min (112 atoms, 4 k-points, spin-polarised) on 16 vCPUs, summing to 54 min.", "r²SCAN single point (84 atoms, 15 k-points, spin-polarised, cell with vacuum): 38 min on 16 vCPUs (AMD EPYC).", "Together these used 100 vCPU-hours.", "These runs were for 4 cuts of its faces together."]}}